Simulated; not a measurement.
{"formula": "CaCu2S2", "space_group": "P-3m1", "property": "doping limits", "method": {"name": "r²SCAN supercells of the charged native defects, at one k-point, corrected for their size, and set against HSE06's band edges", "program": "VASP 6.6.1, with our DFT code for the band edges and the permittivity, and pydefect 0.10.1 for the correction", "known_error": "Where two crystals' limits differed by 0.75 eV or more, the one with the lower value had reached the higher measured carrier density in 26 of 26 p-type pairs, mostly against three oxides, and 36 of 47 n-type ones, and in wide gaps the limits can be too hopeful by 0.7 eV or more."}, "notes": ["The limits are from vacancies of Ca, Cu and S; interstitial Ca, Cu and S; the antisites S on Ca, S on Cu, Ca on S, Ca on Cu, Cu on S and Cu on Ca. Net charges are in brackets, with any spin. With its electrons paired, each is taken at its usual charges, or, if it has none, at growing charges of both signs, up to one that is too great for it, and beyond 4 only as far as its ions' full charges lead. Unpaired electrons are tried where one of those states has a level for them. A listed state needn't be the defect's stable one anywhere in the gap, and at a high charge may include carriers that the host traps beside it. The supercell has 60 atoms, and its images lie 10.1 Å apart. There, at one mean-value k-point, away from Γ, VASP relaxed 63 defect structures with PBEsol, and then, with r²SCAN, each defect's best at each charge that it held. A relaxation stops, often at its first step in the second functional, once it is predicted to gain under 4 meV more in the first or 8 meV in the second, and that gain is counted. One that runs out of steps may have up to 50 meV left. The size correction (after Kumagai and Oba) uses a static permittivity of 12.3 to 13.0 by axis.", "A limit is the Fermi level at which the first of these native defects costs nothing, and says nothing of whether a dopant dissolves or is shallow.", "The remaining notes are on the crystal's structure and ground state.", "r²SCAN puts Cu's and Ag's filled d levels too high, so such a compound's gap is typically 0.6 to 1.1 eV too narrow, and can close."], "caution": "The crystal's structure or ground state is in some doubt; see the notes after the results.", "values": {"host_band_gap_eV": 2.42, "p_type_limit_above_valence_band_eV": -0.57, "n_type_limit_below_conduction_band_eV": 1.55, "growth_for_these_limits": "the only one that competing phases leave"}, "structure": {"cell": {"a": 3.894, "c": 6.506}, "sites": [["Ca", "1a", 0, 0, 0], ["Cu", "2d", "1/3", "2/3", 0.3744], ["S", "2d", "1/3", "2/3", 0.7412]], "relaxed_in": "r²SCAN", "starting_structure": "a measured one from the Crystallography Open Database"}, "ground_state": {"method": "r²SCAN", "program": "our DFT code", "energy_above_hull_meV_per_atom": 17, "magnetic_order": "none"}, "notes_on_the_results": {"notes": ["Aligned by the mean electrostatic potential, HSE06's valence-band top lies 0.69 eV below r²SCAN's, and its conduction-band bottom 0.10 eV above r²SCAN's, whose gap is 1.63 eV with the supercell's settings. HSE06 can make a gap this wide too narrow, and both limits too hopeful. In our tests the limits were up to 0.7 eV too hopeful in main-group oxides and nitrides, and the gaps fell shortest in salts, while those of titanates and a tantalate were about right. The chemical potentials are bounded by the crystal's competing phases, calculated in our DFT code with r²SCAN at 0 K. Any lower form of its own formula is ignored. These energies put the crystal 17 meV per atom above its competing phases of other formulas, which is within the functional's error, so it is taken as level with them, which narrows the chemical potentials' range or fixes them.", "p-type limit: −0.57 eV, counted from the valence-band top into the gap, and so inside the band. Only with the Fermi level there would interstitial Cu (+) cost nothing. In a gap this wide, the error in that edge leaves it open whether p-type doping is hindered. This is with chemical potentials, counted from the elements at 0 K, of −4.25 eV for Ca, 0.00 eV for Cu and −0.67 eV for S, in equilibrium with elemental Cu, solid CaS from the Materials Project and solid Cu₃S₂ (structure by analogy).", "In that growth, with the Fermi level at the valence-band top, the formation energies, in the order in which the donors would pin it, are 0.57 eV for interstitial Cu (+), 1.80 eV for the S vacancy (2+), 4.78 eV for Ca on S (4+), 2.71 eV for interstitial Ca (2+), 5.00 eV for Ca on S (3+, spin 1/2), 1.92 eV for Ca on Cu (+), 2.27 eV for Cu on S (+), 5.66 eV for Ca on S (2+), 3.18 eV for the S vacancy (+, spin 1/2), 7.02 eV for S on Ca (2+), 3.72 eV for S on Cu (+), 5.01 eV for interstitial Ca (+, spin 1/2) and 7.39 eV for Ca on S (+, spin 1/2). Interstitial Cu (+) has 6 Cu at 2.45 to 2.58 Å, 3 S at 2.52 Å and 1 Ca at 2.98 Å.", "n-type limit: 1.55 eV, counted from the conduction-band bottom into the gap. With the Fermi level there, the Cu vacancy (−) costs nothing. This is in the same growth.", "In that growth, with the Fermi level at the conduction-band bottom, the formation energies, in the order in which the acceptors would pin it, are −1.55 eV for the Cu vacancy (−), −2.98 eV for the Ca vacancy (2−), −1.17 eV for Cu on Ca (−), −0.79 eV for S on Ca (2−), −0.79 eV for S on Ca (3−, spin 1/2), −0.65 eV for S on Ca (4−), 1.59 eV for interstitial S (2−), 3.18 eV for the S vacancy (3−, spin 1/2), 2.62 eV for the S vacancy (2−), 1.31 eV for S on Ca (−, spin 1/2), 5.41 eV for Cu on S (4−, spin 1/2), 4.46 eV for Cu on S (3−, spin 1), 3.83 eV for Cu on S (2−, spin 1/2), 2.36 eV for interstitial S (−, spin 1/2), 2.61 eV for the S vacancy (−, spin 1/2), 3.26 eV for Cu on S (−), 13.22 eV for Ca on S (4−), 12.01 eV for Ca on S (3−, spin 1/2), 10.44 eV for Ca on S (2−) and 10.15 eV for Ca on S (−, spin 1/2). Where a defect costs more at a greater charge, by these energies it never takes that charge with the Fermi level in the gap. Around the Cu vacancy (−), its 4 nearest S (at first 2.37 Å away) move about 0.05 Å outwards, and its 3 nearest Cu (at first 2.78 Å away) move about 0.1 Å inwards.", "S on Ca (4+), S on Ca (+), S on Ca (3+), S on Cu (3+), S on Cu (2+), Cu on S (3+) and Cu on S (2+) are left out, since each doesn't hold that charge here, and takes electrons from the valence band or from distant atoms. Whether a defect holds a charge was tested only in PBEsol or r²SCAN, so a state that is left out might be held with the Fermi level between r²SCAN's band edge and HSE06's. The p-type limit lies beyond r²SCAN's own band edge, so such a state could pin the Fermi level sooner. A hole or an electron in a wide orbital that is made of a band's own states is taken to move with that band's edge from r²SCAN to HSE06. The formation energies above include that change, which is 0.69 eV for the S vacancy (+, spin 1/2), 0.10 eV for interstitial Ca (+, spin 1/2), 4.14 eV for S on Ca (2+), 1.38 eV for S on Cu (+), 0.69 eV for S on Ca (−, spin 1/2), 0.20 eV for Ca on S (4−) and 0.10 eV for Ca on S (3−, spin 1/2).", "The remaining notes are on the crystal's structure and ground state.", "Only estimates put some other structures of this formula higher, so one may still be lower. They rest partly on a stored DFT result in our DFT code's r²SCAN+rVV10, shifted by a fit to the scale of our DFT code's r²SCAN, and partly on a structure that a learned potential relaxed, and DFT didn't."]}, "run_times": {"this_property": ["Our DFT code, r²SCAN single point (5 atoms, 144 k-points): 5 s on 4 vCPUs (AMD EPYC).", "Our DFT code, HSE06 single point with band energies (5 atoms, 144 k-points, bands at 2 k-points): 21 s on 16 vCPUs (AMD EPYC).", "Our DFT code, r²SCAN single point with band energies (5 atoms, 243 k-points, bands at 4 k-points): 5 s on 4 vCPUs (AMD EPYC).", "Our DFT code, r²SCAN DFPT Γ-point phonons, permittivity and Born charges with their ground state (5 atoms, 196 k-points, further k-points of its own for the field's response): 46 s on 4 vCPUs (AMD EPYC).", "pydefect, finite-size charge corrections, 100 runs: 2 to 3 s each on 4 vCPUs, summing to 3.8 min.", "Its runs, timed or not, include those on the perfect crystal, and any on an element, but not those behind its hull of competing phases."]}}